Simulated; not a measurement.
{"fragment": "AlCpCl", "formula": "AlC5H5Cl", "abbreviations": {"Cp": "cyclopentadienyl, C5H5"}, "face": "D0₂₃-ZrAl₃(110)", "about": "Part of a network of reactions for the thermal atomic layer deposition of ZrAl3 on itself. The slab was cut from the crystal at rev-vdW-DF2's lattice (a = 4.007, c = 17.296 Å), and is 8.6 Å thick, with its lowest 57% of atoms held and Al outermost. In rev-vdW-DF2 it had the lowest surface energy of 26 endings of 5 low-index faces that aren't polar, each in its smallest cell, at chemical potentials midway between those of the film's equilibria with its two neighbouring solids. In rev-vdW-DF2's tests of this slab with Cl, CO and an adatom, a finer k-mesh than the energies' moved an energy of adsorption by up to 0.03 eV (1.9%), a wider cell (where the site was the same) by 0.01 eV (0.7%), and more held layers by 0.05 eV (3.6%), where the percentages are of those energies' mean size. The film is taken to be this form of the crystal, though it may grow in another, or be amorphous.", "method": "Plane-wave PAW DFT. rev-vdW-DF2 made the structures and vibrations, from starts that learned potentials proposed, and r²SCAN+rVV10, optB88-vdW and RPBE are single points on those structures. optB88-vdW is close kin to rev-vdW-DF2, so their agreement shows little, and RPBE has no dispersion, so it binds large fragments too weakly. A star marks what is adsorbed. Each fragment is alone in its cell on a clean face, where a film that grows is crowded and rough. Energies are electronic, with no zero-point energy unless they say so. The slab is Al66Zr18, with its lowest 48 atoms held, in a cell of 1.47 nm² by 25 Å, with a dipole correction. Its k-mesh is 2×2 shifted for structures and 3×3 shifted for energies, which are extrapolated from a Gaussian smearing of 0.2 eV. Each energy had a search for lower electronic states. rev-vdW-DF2's also tested for a magnet, and the other methods have spin only where it found one. Free molecules and solids were relaxed in rev-vdW-DF2 too, in cells and meshes of their own, and each method has one cutoff for them and the slab. Atoms count as bonded within 1.22 times the sum of their covalent radii plus 0.1 Å, and hollows of different stacking aren't told apart. Wavenumbers are with the slab held still, so by the reduced mass the stretch of a bond to one of its atoms is too low, by up to about half where that atom is much the lighter.", "search": "The learned potential PET-MAD relaxed 112 starts, which were made by docking it at random sites. It then tried 96 changes to the lowest. Another learned potential relaxed 144 more starts. DFT relaxed 5 of the proposed structures.", "known_errors": ["Against 9 binding energies of H, O and small molecules on Ru, Rh and Ir, derived from measurements, the mean absolute error was 0.33 eV (29% of the mean size) in rev-vdW-DF2, 0.49 (43%) in r²SCAN+rVV10, 0.33 (29%) in optB88-vdW and 0.29 (25%) in RPBE. In rev-vdW-DF2, all of them were too strong. RPBE's error is mostly that of NH₃ and two alkanes, which it binds too weakly or not at all. In rev-vdW-DF2, 7 differences between them of over 0.2 eV (0.61 on average) were 25% off, and 100% had the right sign. So rev-vdW-DF2 missed our pass mark (0.2 eV and 25%, with differences under 50% off and 85% right in sign). Trends between faces are barely tested. No measured case had a halogen, a precursor or a large ligand, or was on Mo or a compound.", "In all 26 whole reactions that were checked against tabulated enthalpies (of metal halides, carbonyls and RuO₄), all four methods put the way from the gaseous precursor to the film too far uphill, by a mean 1.6 to 1.9 eV a molecule (47% to 57% of the mean size). Their spread doesn't show this error, and how it's shared among the steps is unknown.", "A random 75 early fragments were searched again, about three times as hard and from another seed. In rev-vdW-DF2 that found a state over 0.1 eV lower (3% of a mean formation energy) in 6 of them, by at most 0.8 eV. The larger ones among them had had about 50 to 65 starts on PET-MAD, where later ones have 112."], "first_starts_that_became_something_else_on_PET-MAD": {"Al(Cp)* + Cl*": 19}, "formation_energy_eV": {"reaction": "Al(solid) + 5 CH4(g) + HCl(g) → AlCpCl* + 8 H2(g)", "rev-vdW-DF2": 3.13, "r²SCAN+rVV10": 3.8, "optB88-vdW": 2.99, "RPBE": 4.74, "range": "1.75 eV, 48% of their mean size (0.81 eV without RPBE)", "signs": "agree"}, "in_rev-vdW-DF2": {"bonded": "Al to 4 Al and 1 Zr; Cl to 1 Al", "bonds_to_the_slab_Å": {"Al1–Zr(s)": [2.71], "Al1–Al(s)": [2.84, 2.97, 2.99, 3.11], "Cl12–Al(s)": [2.42]}, "own_bonds_Å": {"Al1–C2": 2.11, "Al1–C4": 2.45, "C2–C4": 1.45, "C4–C6": 1.4, "C6–C8": 1.43, "C2–C10": 1.44, "C8–C10": 1.41, "Al1–Cl12": 2.38}, "bader_charge_e": -0.73, "bader_charges_e": {"Al1": 0.86, "C2": -0.46, "C4": -0.17, "C6": -0.08, "C8": -0.17, "C10": -0.11, "Cl12": -0.88}, "work_function_eV": {"clean": 4.21, "with_it": 4.02}, "d_band_centre_of_the_bonded_atoms_when_clean_eV": 1.24, "largest_move_of_a_slab_atom_Å": 0.1, "wavenumbers_cm-1": "40 57 66 82 115 125 140 167 185 200 290 402 584 604 736 763 768 818 821 852 881 977 997 1048 1053 1101 1237 1321 1358 1401 1440 3087 3103 3118 3121 3134", "poses_and_their_eV_above_it_on_the_structures_mesh": [["Al to 4 Al and 1 Zr; Cl to 1 Al", 0.0], ["Al to 4 Al and 1 Zr; C to 1 Al; Cl to 1 Al", 0.05], ["Al to 4 Al and 1 Zr; C to 1 Al (×2); Cl to 1 Al", 0.41]], "structure_Å": "Al1 0.00 0.00 1.26; C2 -0.02 1.13 3.04; H3 0.74 0.61 3.63; C4 -1.44 0.81 3.06; H5 -1.88 -0.11 3.43; C6 -2.14 1.93 2.58; H7 -3.22 2.00 2.47; C8 -1.20 2.95 2.28; H9 -1.45 3.97 1.97; C10 0.09 2.48 2.57; H11 1.02 3.04 2.49; Cl12 0.21 -2.09 2.38; Zr(s) 0.15 0.07 -1.45; Al(s) 2.69 -0.40 0.01; Al(s) 0.70 -2.47 0.04; Al(s) -2.47 0.59 -0.28; Al(s) -0.42 2.70 -0.23"}, "run_times": ["a search for a fragment's poses with the learned potential PET-MAD (96 atoms): 623 s on 16 vCPUs (Intel Xeon).", "relaxations with a learned potential, and not DFT (96 atoms): 26 s on one shared H100.", "rev-vdW-DF2 relaxation of a slab, 6 runs (84 to 96 atoms): 34 to 497 s each on 16 vCPUs (Intel Xeon).", "rev-vdW-DF2 single point on a slab, with a search for lower electronic states, 4 runs (84 to 96 atoms): 63 to 486 s each on 16 vCPUs (AMD EPYC, Intel Xeon).", "r²SCAN+rVV10 single point on a slab, with a search for lower electronic states, 2 runs (84 to 96 atoms): 99 to 127 s each on 16 vCPUs (AMD EPYC).", "optB88-vdW single point on a slab, with a search for lower electronic states, 2 runs (84 to 96 atoms): 56 s each on 16 vCPUs (AMD EPYC).", "RPBE single point on a slab, with a search for lower electronic states, 2 runs (84 to 96 atoms): 31 to 101 s each on 16 vCPUs (AMD EPYC, Intel Xeon).", "rev-vdW-DF2 force constants of an adsorbate by finite differences in the DFT code, 2 runs (96 atoms): 740 to 920 s each on 16 vCPUs (AMD EPYC, Intel Xeon)."]}